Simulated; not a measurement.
{"formula": "LaScMn2Si2C", "space_group": "Cm", "property": "orbital make-up of the electronic states", "method": {"name": "r²SCAN, with Löwdin's projections of the states", "program": "our DFT code", "known_error": "In our tests on 61 crystals, our DFT code and VASP agreed within 0.05 eV on a centre and 1 point on a share nine times in ten, but another choice of orbitals often changes a share by 10 to 60% of itself, and typically moves a centre by 0.1 eV, or by 0.3 for an early metal's d and 0.7 for a metal's p."}, "notes": ["Our DFT code projects the states on free atoms' orbitals, made orthogonal by Löwdin's method, and our own script averages over energy, so counts and shares are approximate.", "A shell's centre is the mean energy of the middle 80% of its filled states, over all its element's atoms, and its marks are the means around their 10% and 90% points. Its count includes its share of the bonds, so a formally empty shell has one too.", "Energies are from the Fermi level, and states are counted down to −12 eV, or −17 for La 5d, Sc 3d, Si 3p and C 2p. A shell may have gaps between its marks, so its centre is a mean and needn't be a level. Weight in a distant band can pull a mark far out, and the centre too.", "Densities of states are of both spins, and are converged to about 5%, except beside narrow peaks and in dips. Those at the Fermi level are averaged over about 0.1 eV, so beside a steep edge they take in its tail.", "The rest of the states lies in shells that aren't named, such as most elements' outer s, or in no orbital, as between the atoms. Most metals' empty p shells aren't projected on, so their neighbours' counts and shares take in part of that weight.", "The d shells of La and Sc are wide enough to take in part of the neighbours' states, so their weight in the filled states and at the Fermi level can be too high.", "The f shell of La is empty in the free atom, so its count is mixed in from other states, and its weight in the filled states and at the Fermi level depends much on the projection.", "The remaining notes are on the crystal's structure and ground state.", "r²SCAN can give a metal moments that are too large, or that the real one lacks, and can choose the wrong order."], "structure": {"cell": {"a": 10.971, "b": 3.922, "c": 7.045, "beta": 129.14}, "sites": [["La", "2a", 0, 0, 0], ["Sc", "2a", 0.1304, 0, 0.5757], ["Mn", "2a", 0.3712, 0, 0.2131], ["Mn", "2a", 0.7756, 0, 0.3845], ["Si", "2a", 0.4296, 0, 0.6056], ["Si", "2a", 0.709, 0, 0.9697], ["C", "2a", 0.5825, 0, 0.3293]], "relaxed_in": "r²SCAN", "starting_structure": "a calculated one from the Open Quantum Materials Database"}, "values": {"filled_shells": {"La 5d": {"electrons_per_atom": 2.3, "centre_eV": null, "lower_mark_eV": null, "upper_mark_eV": -0.7}, "La 4f": {"electrons_per_atom": 0.2, "centre_eV": -2.04, "lower_mark_eV": -5.7, "upper_mark_eV": -0.4}, "Sc 3d": {"electrons_per_atom": 1.7, "centre_eV": -2.2, "lower_mark_eV": null, "upper_mark_eV": -0.5}, "Mn 3d": {"electrons_per_atom": 5.7, "centre_eV": -2.77, "lower_mark_eV": -4.4, "upper_mark_eV": -0.8}, "Si 3p": {"electrons_per_atom": 3.2, "centre_eV": -3.05, "lower_mark_eV": null, "upper_mark_eV": -1.0}, "C 2p": {"electrons_per_atom": 3.4, "centre_eV": -3.13, "lower_mark_eV": -4.7, "upper_mark_eV": -1.2}}, "states_at_the_fermi_level_per_eV_per_atom": 0.37, "mean_states_per_eV_per_atom_in_ranges_from_the_fermi_level": {"−1.5 to 0 eV": 0.55, "−0.3 to 0 eV": 0.37, "0 to 0.3 eV": 0.5, "0 to 1.5 eV": 0.64}, "shares_at_the_fermi_level_percent": {"Mn 3d": 43, "Si 3p": 17, "Sc 3d": 15, "La 5d": 13, "C 2p": 3, "La 4f": 2, "the rest": 7}, "states_at_the_fermi_level_per_eV_per_atom_of_its_element": {"La 5d": 0.35, "La 4f": 0.051, "Sc 3d": 0.39, "Mn 3d": 0.56, "Si 3p": 0.22, "C 2p": 0.089}}, "ground_state": {"method": "r²SCAN", "program": "our DFT code", "energy_above_hull_meV_per_atom": 110, "magnetic_order": "ferrimagnetic"}, "notes_on_the_results": {"notes": ["Part of La 5d lies far down, among the s bands, which pull its lower mark down to −8.7 eV, and can pull its centre too, which comes out at −2.99 eV, so neither is given as a value.", "Part of Sc 3d lies far down, among the s bands, which pull its lower mark down to −7.0 eV, so that isn't given as a value.", "Part of Si 3p lies far down, among the s bands, which pull its lower mark down to −6.2 eV, so that isn't given as a value.", "Within 1.5 eV of the Fermi level the density of states, per eV and atom and averaged over about 0.1 eV, is highest (0.95) at the upper end of that range. Within 1.5 eV of the Fermi level it is lowest (0.30) at −0.35 eV."]}, "run_times": {"this_property": ["Our DFT code, r²SCAN single point with density of states (7 atoms, 10×10×10 k-mesh, 19×19×19 k-mesh for the density of states, spin-polarised): 4.6 min on 16 vCPUs (AMD EPYC)."]}}